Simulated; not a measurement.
{"formula": "KHgAlF6", "space_group": "P-31c", "property": "effective masses", "method": {"name": "r²SCAN without spin–orbit coupling or phonons, as the bare bands' conductivity masses, averaged over each edge's carriers at 300 K", "program": "The DFT code and BoltzTraP2 26.3.1", "known_error": "We have no test on bands as narrow as its holes', whose masses depend strongly on the functional, and whose real carriers often hop as small polarons, while in our tests the electrons' masses of 12 semiconductors were 8% off HSE06's."}, "notes": ["A carrier's mass is the harmonic mean over directions.", "The distance to the next band is the least at one k-point, among the states within 0.1 eV of the edge.", "Spin–orbit coupling on its heavy atoms can change the masses markedly.", "Values are capped at 50 mₑ. A heavier mass is only rough, and the interpolation's noise can make it far too light.", "The remaining notes are on the crystal's structure and ground state.", "The gap of a halide in r²SCAN is typically 25 to 35% too narrow, by our tests.", "With spin–orbit coupling a gap in r²SCAN is usually too narrow, so it needn't be nearer the real one than the gap without."], "structure": {"cell": {"a": 5.629, "c": 10.503}, "sites": [["K", "2b", 0, 0, 0], ["Hg", "2c", "1/3", "2/3", 0.25], ["Al", "2d", "2/3", "1/3", 0.25], ["F", "12i", 0.064, 0.4064, 0.6512]], "relaxed_in": "r²SCAN", "starting_structure": "a calculated one from the Alexandria database"}, "values": {"electron_mass_mₑ": 0.87, "electron_masses_by_direction_mₑ": {"in the ab plane": 0.76, "along c": 1.2}, "electron_density_of_states_mass_mₑ": 0.86, "effective_density_of_conduction_states_at_300_K_per_cm3": 2e+19, "conduction_bottom_at": "Γ", "distance_to_the_next_conduction_band_eV": 0.32, "hole_mass_mₑ": 14, "hole_masses_by_direction_mₑ": {"in the ab plane": 9.2, "along c": "over 50"}, "hole_density_of_states_mass_mₑ": 21, "effective_density_of_valence_states_at_300_K_per_cm3": 2.4e+21, "valence_top_at": "Γ", "distance_to_the_next_valence_band_eV": 0.0}, "ground_state": {"method": "r²SCAN", "program": "dft", "energy_above_hull_meV_per_atom": 32, "magnetic_order": "none"}, "notes_on_the_results": {"notes": ["Holes, whose edge lies at Γ: 9.19 mₑ in the ab plane and 560 along c, with a harmonic mean of 13.7. Their density-of-states mass, with all bands and valleys, is 20.9 mₑ. Two bands meet at the edge, to within 5 meV."]}, "run_times": {"this_property": ["r²SCAN single point with band energies (18 atoms, 48 k-points, bands at 35 k-points): 16 s on 4 vCPUs (Intel Xeon).", "r²SCAN single point with band energies, 4 runs (18 atoms, 48 k-points): from 10 s (bands at 58 k-points) to 29 s (bands at 74 k-points) on 16 vCPUs, summing to 69 s.", "BoltzTraP2, band interpolation and Boltzmann transport (18 atoms, 6 bands, 147 irreducible k-points): 6 s on 4 vCPUs (AMD EPYC).", "Together these used 20 vCPU-minutes."]}}